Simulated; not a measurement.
{"material": "amorphous Zr₇₃Ta₂₀Fe₇", "nominal_atomic_percent": {"Fe": 7.0, "Ta": 20.0, "Zr": 73.0}, "how_its_cells_were_made": "The learned potential PET-OMat-S 1.0 cooled 6 melts of about 100 atoms (starting temperature 2100 to 2500 K) at 16 to 59 K/ps, with its pressure corrected to DFT's, to 45% of their starting temperature, and then to 300 K in a few ps. VASP, in r²SCAN at one k-point, with collinear spin from a ferromagnetic start, then relaxed each glass's atoms and volume at 0 K. So fast a quench leaves more disorder than a real glass has, and the composition may really crystallise or unmix.", "cell": "Number 6 of 6. One cell's values scatter about the glass's.", "atoms_in_the_cell": {"Fe": 7, "Ta": 20, "Zr": 73}, "structure": {"method": "A learned potential's quench, relaxed in r²SCAN by VASP.", "cubic_cell_side_angstrom": 12.889, "positions_angstrom": {"Fe": [[4.07, 3.96, 11.66], [1.58, 8.05, 3.39], [10.41, 12.07, 8.22], [4.28, 0.3, 11.75], [9.38, 5.4, 0.1], [11.81, 7.61, 6.93], [5.47, 3.58, 7.68]], "Ta": [[5.35, 4.64, 2.0], [10.14, 4.85, 10.25], [4.79, 2.24, 0.32], [8.73, 8.51, 3.36], [8.24, 0.16, 9.31], [9.64, 3.1, 0.1], [9.38, 11.49, 11.35], [9.36, 7.34, 8.57], [6.15, 11.7, 10.91], [5.38, 4.84, 9.66], [7.56, 10.74, 0.46], [7.72, 6.16, 10.66], [3.34, 7.02, 9.11], [10.54, 6.95, 1.88], [3.27, 12.71, 9.37], [5.08, 9.63, 12.7], [7.27, 1.91, 7.35], [8.78, 12.61, 6.31], [6.51, 0.91, 4.95], [3.6, 8.8, 4.29]], "Zr": [[10.82, 9.74, 9.57], [12.45, 8.74, 11.98], [3.87, 7.38, 1.59], [6.83, 4.28, 12.54], [12.28, 6.88, 9.63], [5.94, 6.91, 3.88], [12.7, 3.5, 9.82], [1.16, 10.68, 4.46], [5.79, 12.1, 7.71], [3.2, 5.58, 3.78], [12.57, 2.06, 0.34], [2.36, 11.38, 7.13], [7.56, 0.92, 12.32], [4.95, 6.77, 11.68], [1.39, 9.32, 9.33], [11.13, 4.15, 2.47], [12.01, 5.12, 12.49], [2.06, 1.72, 11.23], [2.42, 8.34, 12.1], [12.14, 3.1, 5.59], [2.5, 4.11, 0.84], [1.65, 8.05, 6.37], [4.32, 9.81, 9.83], [2.53, 11.35, 11.98], [8.92, 2.99, 5.24], [5.49, 1.71, 9.94], [12.68, 12.58, 2.49], [7.34, 2.33, 2.27], [10.99, 5.1, 7.44], [4.13, 2.23, 3.31], [6.22, 7.39, 8.6], [4.27, 5.87, 6.69], [4.35, 11.79, 4.49], [10.09, 0.18, 0.88], [3.07, 10.56, 2.06], [7.5, 9.08, 10.98], [9.92, 7.55, 11.76], [10.43, 11.17, 3.9], [8.21, 3.01, 10.06], [11.89, 0.02, 5.95], [0.89, 2.94, 3.09], [10.71, 1.27, 10.87], [7.29, 7.5, 0.82], [2.38, 0.71, 1.38], [2.42, 3.51, 5.79], [12.38, 11.81, 12.39], [12.49, 10.23, 7.14], [4.58, 9.05, 6.91], [1.02, 1.5, 7.77], [11.91, 8.5, 4.13], [7.87, 4.87, 7.64], [5.96, 9.68, 2.69], [5.39, 12.5, 1.33], [10.34, 1.3, 3.58], [1.93, 5.48, 11.05], [7.91, 12.25, 3.03], [0.18, 5.76, 4.68], [10.34, 2.02, 7.9], [1.87, 0.68, 4.67], [0.7, 6.5, 1.67], [4.14, 1.43, 6.79], [0.06, 12.27, 9.53], [1.17, 5.42, 7.7], [9.82, 9.56, 6.23], [7.9, 10.17, 8.33], [10.21, 9.86, 0.99], [9.98, 6.17, 4.83], [2.99, 3.47, 8.89], [7.02, 10.37, 5.35], [0.43, 9.61, 1.57], [8.21, 5.21, 2.62], [7.67, 7.53, 6.09], [6.0, 3.92, 4.95]]}}, "density": {"method": "The volume that VASP's r²SCAN gave after the learned potential's quench.", "known_error": "Against 31 measured amorphous metals it was 3% high on average, and its root-mean-square error in a change was 9%.", "g_per_cm3": 8.28}}